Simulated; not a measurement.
{"formula": "LaRh6Ge3Sb", "space_group": "P-6m2", "property": "plasma frequency and Fermi velocity", "method": {"name": "r²SCAN", "program": "The DFT code and BoltzTraP2 26.3.1", "known_error": "In our tests on 28 metals, its plasma frequencies missed the measured ones by 13% in the median and were mostly too high, most of all in the magnets Fe and FeSn, at 1.7 and 2.6 times the measured."}, "notes": ["BoltzTraP2 interpolated the bands from 108 irreducible k-points. The sums over the Fermi surface are at 300 K, without spin–orbit coupling. The plasma frequency is Drude's, unscreened. All electrons are taken to have one mean free path λ, which isn't calculated. Correlations that make electrons heavier are left out."], "values": {"plasma_frequency_eV": 3.25, "rms_fermi_velocity_1e5_m_per_s": 4.14, "resistivity_times_mean_free_path_1e-16_ohm_m2": 20.7, "lowest_plasma_frequency_eV": 2.98, "highest_plasma_frequency_eV": 3.73, "resistivity_times_mean_free_path_along_best_axis_1e-16_ohm_m2": 16.1, "resistivity_times_mean_free_path_along_worst_axis_1e-16_ohm_m2": 24.2}, "structure": {"cell": {"a": 7.306, "c": 3.924}, "sites": [["La", "1a", 0, 0, 0], ["Rh", "3j", 0.5376, 0.4624, 0], ["Rh", "3k", 0.1953, 0.8047, 0.5], ["Ge", "3k", 0.8006, 0.1994, 0.5], ["Sb", "1c", "1/3", "2/3", 0]], "relaxed_in": "r²SCAN", "starting_structure": "a calculated one from the Open Quantum Materials Database"}, "ground_state": {"method": "r²SCAN", "program": "dft", "energy_above_hull_meV_per_atom": 21, "magnetic_order": "none"}, "notes_on_the_results": {"notes": ["The plasma frequency is 2.98 eV in the ab plane and 3.73 along c, with a root mean square of 3.25. On their own k-mesh, these sums have 0.39 states per eV and atom at the Fermi level.", "The resistivity times λ is 24.2 × 10⁻¹⁶ Ω m² in the ab plane and 16.1 along c, with a harmonic mean of 20.7."]}, "run_times": {"this_property": ["r²SCAN single point with band energies (11 atoms, 360 k-points, bands at 56 k-points): 25 s on 4 vCPUs (AMD EPYC).", "r²SCAN single point with band energies, 2 runs (11 atoms, 360 k-points): 11 s (bands at 108 k-points) and 28 s (bands at 320 k-points) on 16 vCPUs (AMD EPYC).", "BoltzTraP2, band interpolation and Boltzmann transport, 2 runs (11 atoms, 6 bands): 4 s (56 irreducible k-points) and 4 s (108 irreducible k-points) on 4 vCPUs (AMD EPYC).", "Together these used 13 vCPU-minutes."]}}